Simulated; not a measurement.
{"formula": "Fe2PdO5", "space_group": "C2/c", "property": "orbital make-up of the electronic states", "method": {"name": "r²SCAN+U (U = 2.5 eV on Fe), with Löwdin's projections of the states", "program": "our DFT code", "known_error": "In our tests on eleven compounds of Cr to Ni, VASP's U, which acts on other orbitals than our DFT code's, gave the d states 1 to 9 points more of the valence edge, in one made the lowest empty state another band's, and moved the d states' centre up by up to 0.4 eV and the anion's p down by up to 0.6 in the five where those were compared, while another choice of orbitals often changes a share by 10 to 60% of itself."}, "notes": ["Our DFT code projects the states on free atoms' orbitals, made orthogonal by Löwdin's method, and our own script averages over energy, so counts and shares are approximate.", "A shell's centre is the mean energy of the middle 80% of its filled states, over all its element's atoms, and its marks are the means around their 10% and 90% points. Its count includes its share of the bonds, so a formally empty shell has one too.", "What a shell has below the lowest energy that is counted, as in the 2s bands of N, O and F, is left out, so its count can be short.", "Energies are from the valence-band top, and states are counted down to −12 eV. A shell may have gaps between its marks, so its centre is a mean and needn't be a level. Weight in a distant band can pull a mark far out, and the centre too.", "The U lowers the filled states of the shell that it acts on and raises the empty ones, so these figures depend on its size.", "The shares of the highest filled and the lowest empty state are means over any states that are degenerate with them. Those within 0.3 eV can differ, since a flatter band nearby can outweigh that state.", "The rest of the states lies in shells that aren't named, such as most elements' outer s, or in no orbital, as between the atoms. Most metals' empty p shells aren't projected on, so their neighbours' counts and shares take in part of that weight.", "The remaining notes are on the crystal's structure and ground state.", "In our tests on oxides, the gap in r²SCAN with a U missed measured ones by 0.5 eV on average, and was about as often too wide as too narrow.", "r²SCAN+U can choose the wrong magnetic order, or give one to a crystal that really has none."], "structure": {"cell": {"a": 10.196, "b": 5.107, "c": 6.991, "beta": 111.29}, "sites": [["Fe", "8f", 0.1363, 0.4888, 0.2291], ["Pd", "4a", 0, 0, 0], ["O", "4e", 0, 0.8035, 0.25], ["O", "8f", 0.0824, 0.3408, 0.4529], ["O", "8f", 0.1876, 0.1559, 0.151]], "relaxed_in": "r²SCAN+U (U = 2.5 eV on Fe)", "starting_structure": "a calculated one from the Open Quantum Materials Database"}, "values": {"filled_shells": {"Fe 3d": {"electrons_per_atom": 5.7, "centre_eV": -5.64, "lower_mark_eV": -7.2, "upper_mark_eV": -1.7}, "Pd 4d": {"electrons_per_atom": 7.8, "centre_eV": -3.86, "lower_mark_eV": -6.6, "upper_mark_eV": -0.9}, "O 2p": {"electrons_per_atom": 5.0, "centre_eV": -3.22, "lower_mark_eV": -6.5, "upper_mark_eV": -0.7}}, "shares_within_0.3_eV_of_the_valence_band_top_percent": {"O 2p": 69, "Pd 4d": 16, "Fe 3d": 12, "the rest": 3}, "shares_within_0.3_eV_of_the_conduction_band_bottom_percent": {"Pd 4d": 43, "O 2p": 32, "Fe 3d": 16, "the rest": 10}, "shares_of_the_highest_filled_state_percent": {"O 2p": 70, "Pd 4d": 14, "Fe 3d": 13, "the rest": 2}, "shares_of_the_lowest_empty_state_percent": {"Pd 4d": 43, "O 2p": 27, "Fe 3d": 20, "the rest": 10}}, "ground_state": {"method": "r²SCAN+U", "program": "our DFT code", "energy_above_hull_meV_per_atom": 4, "magnetic_order": "antiferromagnetic"}, "run_times": {"this_property": ["Our DFT code, r²SCAN+U single point with density of states (32 atoms, 90 k-points, 594-point k-mesh for the density of states, spin-polarised): 4.1 min on 16 vCPUs (AMD EPYC)."]}}